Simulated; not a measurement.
{"formula": "La2AuZn3", "space_group": "Fmmm", "property": "orbital make-up of the electronic states", "method": {"name": "r²SCAN, with Löwdin's projections of the states", "program": "our DFT code", "known_error": "In our tests on 61 crystals, our DFT code and VASP agreed within 0.05 eV on a centre and 1 point on a share nine times in ten, but another choice of orbitals often changes a share by 10 to 60% of itself, and typically moves a centre by 0.1 eV, or by 0.3 for an early metal's d and 0.7 for a metal's p."}, "notes": ["Our DFT code projects the states on free atoms' orbitals, made orthogonal by Löwdin's method, and our own script averages over energy, so counts and shares are approximate.", "A shell's centre is the mean energy of the middle 80% of its filled states, over all its element's atoms, and its marks are the means around their 10% and 90% points. Its count includes its share of the bonds, so a formally empty shell has one too.", "In our tests against measurement (in arXiv:1505.05245 and arXiv:2007.11150), r²SCAN put the d states of Zn and Cd 1.6 to 3.2 eV too high.", "Energies are from the Fermi level, and states are counted down to −12 eV, or −17 for La 5d and Zn 3d. A shell may have gaps between its marks, so its centre is a mean and needn't be a level. Weight in a distant band can pull a mark far out, and the centre too.", "Densities of states are of both spins, and are converged to about 5%, except beside narrow peaks and in dips. Those at the Fermi level are averaged over about 0.1 eV, so beside a steep edge they take in its tail.", "The rest of the states lies in shells that aren't named, such as most elements' outer s, or in no orbital, as between the atoms. Most metals' empty p shells aren't projected on, so their neighbours' counts and shares take in part of that weight.", "The d shell of La is wide enough to take in part of the neighbours' states, so its weight in the filled states and at the Fermi level can be too high.", "The f shell of La is empty in the free atom, so its count is mixed in from other states, and its weight in the filled states and at the Fermi level depends much on the projection.", "These states are calculated without spin–orbit coupling, which would split Au 5d."], "structure": {"cell": {"a": 7.483, "b": 9.215, "c": 15.991}, "sites": [["La", "8f", 0.25, 0.25, 0.25], ["La", "8g", 0.2397, 0, 0], ["Au", "8i", 0, 0, 0.1685], ["Zn", "8i", 0, 0, 0.3373], ["Zn", "16m", 0, 0.2446, 0.4185]], "relaxed_in": "r²SCAN", "starting_structure": "a calculated one from the Alexandria database"}, "values": {"filled_shells": {"La 5d": {"electrons_per_atom": 2.7, "centre_eV": -2.09, "lower_mark_eV": -5.7, "upper_mark_eV": -0.2}, "La 4f": {"electrons_per_atom": 0.2, "centre_eV": -1.45, "lower_mark_eV": -5.3, "upper_mark_eV": -0.1}, "Au 5d": {"electrons_per_atom": 9.6, "centre_eV": -4.91, "lower_mark_eV": -5.7, "upper_mark_eV": -4.2}, "Zn 3d": {"electrons_per_atom": 9.9, "centre_eV": -7.36, "lower_mark_eV": -7.6, "upper_mark_eV": -7.0}}, "states_at_the_fermi_level_per_eV_per_atom": 0.76, "mean_states_per_eV_per_atom_in_ranges_from_the_fermi_level": {"−1.5 to 0 eV": 0.58, "−0.3 to 0 eV": 0.7, "0 to 0.3 eV": 0.81, "0 to 1.5 eV": 0.69}, "shares_at_the_fermi_level_percent": {"La 5d": 54, "La 4f": 6, "Au 5d": 1, "Zn 3d": 1, "the rest": 38}, "states_at_the_fermi_level_per_eV_per_atom_of_its_element": {"La 5d": 1.22, "La 4f": 0.15, "Au 5d": 0.061, "Zn 3d": 0.01}}, "ground_state": {"method": "r²SCAN", "program": "our DFT code", "energy_above_hull_meV_per_atom": 16, "magnetic_order": "none"}, "notes_on_the_results": {"notes": ["Within 1.5 eV of the Fermi level the density of states, per eV and atom and averaged over about 0.1 eV, is highest (0.89) at +0.55 eV. Within 1.5 eV of the Fermi level it is lowest (0.21) at the lower end of that range."]}, "run_times": {"this_property": ["Our DFT code, r²SCAN single point with density of states (12 atoms, 7×7×7 k-mesh, 12×12×12 k-mesh for the density of states): 45 s on 16 vCPUs (AMD EPYC)."]}}